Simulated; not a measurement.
{"formula": "PbOsO3", "space_group": "Fd-3m", "property": "dilute substitutional solute", "of": {"solute": "Ge"}, "method": {"name": "r²SCAN supercell, relaxed in a fixed cell and corrected for its strain", "program": "dft", "known_error": "In pure non-magnetic metals, plain r²SCAN missed 22 measured heats of solution by 0.13 eV on average and up to 0.5, 32 changes of volume by 0.6 Å³ and up to 3.8, with transition metals' the worst, and 18 bindings with a vacancy by 0.07 eV and up to 0.2, and all three heats at saturation were 0.3 to 0.7 eV too high; no compound was checked; no magnet was checked in this functional."}, "notes": ["One atom of Ge took the place of one of Os or Pb or O in an antiferromagnetic supercell of 80 atoms that repeats every 10.3 Å, and the atoms were relaxed in the fixed cell. Each of five unlike sites was calculated.", "The values leave out spin–orbit coupling.", "The remaining notes are on the crystal's structure and ground state.", "Without a U, r²SCAN can turn an insulating oxide or halide with moments into a metal.", "The magnetic orders were compared without spin–orbit coupling, which is strong on Os, and can change which is lowest.", "r²SCAN can give a metal moments that are too large, or that the real one lacks, and can choose the wrong order."], "caution": "The crystal's structure or ground state is in some doubt; see the notes after the results.", "structure": {"origin_choice": 2, "cell": {"a": 10.342}, "sites": [["Pb", "16c", 0, 0, 0], ["Os", "16d", 0.5, 0.5, 0.5], ["O", "48f", 0.4308, 0.125, 0.125]], "relaxed_in": "r²SCAN", "starting_structure": "a calculated one from the Materials Project"}, "values": {"replaces": "Os", "heat_of_solution_from_its_element_eV": -1.86, "chemical_potential_of_the_replaced_atom_for_that_heat_from_its_element_eV": 0.0, "heat_of_solution_at_saturation_eV": 0.38, "change_of_volume_Å3_per_solute_atom": -3.3}, "ground_state": {"method": "r²SCAN", "program": "dft", "energy_above_hull_meV_per_atom": 71, "magnetic_order": "antiferromagnetic"}, "notes_on_the_results": {"notes": ["Its heat of solution on Os is −1.86 eV, counted from Ge (space group Fd-3m), so dissolving it gives off heat. By these energies the host lies above a mixture of other phases, and so can't grow in equilibrium. The conditions that those would set stand in for its growth, with a chemical potential, counted from the element at 0 K, of 0.00 eV for Os. The heat would be 0.15 eV on Pb, 3.63 eV on O, 3.63 eV on O and 3.69 eV on O. At saturation the heat on Os is 0.38 eV, with chemical potentials, counted from the elements at 0 K, of −2.24 eV for Ge and 0.00 eV for Os, in equilibrium with elemental Os, solid Pb₁₄Os₁₀O₃₉ (structure by analogy), solid Pb₃Os₃O₁₀ (structure by analogy) and solid PbGeO₃ from the Materials Project. That heat depends on how stable solid Pb₁₄Os₁₀O₃₉ and solid Pb₃Os₃O₁₀ really are, for which only a predicted structure was used. The higher the heat at saturation, the less dissolves. The host lies 71 meV per atom above its competing phases of other formulas, and is taken as level with them for the chemical potentials, which is a convention: setting them by the host and some of those phases could move a heat by many times that much.", "With the Ge on Os, relaxing moves the nearest atoms: 6 O by 0.04 Å inwards on average. The Ge stays on the site, and as nearest neighbours has 6 O at 1.92 Å. By the cell's stress and the host's bulk modulus, each atom of Ge would shrink the crystal by 3.3 Å³, or 24% of a mean atom's volume. The Ge itself has next to no moment. The cell has a net moment of 2.41 μB.", "On Pb the Ge would change the volume by −0.9 Å³, ends 0.53 Å off the site, and has 2 O at 1.96 Å. On O it would change the volume by +7.4 Å³, ends 0.94 Å off the site, and has 2 Os at 2.42 Å, 2 Pb at 2.66 Å and 4 O at 2.82 to 2.85 Å. On O it would change the volume by +8.6 Å³, ends 0.81 Å off the site, and has 2 Os at 2.43 Å, 2 Pb at 2.65 Å and 4 O at 2.84 to 2.86 Å. On O it would change the volume by +6.8 Å³, ends 1.03 Å off the site, and has 2 Os at 2.42 Å, 2 Pb at 2.66 Å and 4 O at 2.79 Å.", "No site between the atoms was calculated. Each cell was relaxed again after the Ge had been pushed 0.3 Å off its place, so that no symmetry could hold it. That gained no more than 0.02 eV. A lower form may still have been missed. Zero-point motion and the entropy of vibrations are left out.", "The remaining notes are on the crystal's structure and ground state.", "In its magnetic order, a distortion shifts atoms by up to 0.06 Å, which is averaged out in the structure that is given."]}, "run_times": {"this_property": ["Choice of a supercell: 3 s on 16 vCPUs (Intel Xeon).", "r²SCAN single point, 8 runs (spin-polarised): from 40 s (40 atoms, 256 k-points) to 18 min (80 atoms, 128 k-points) on 16 vCPUs, summing to 74 min.", "r²SCAN relaxation in a fixed cell, 15 runs (80 atoms, 3×3×3 k-mesh, spin-polarised): from 3.7 min (5 steps) to 22 min (15 steps) on 16 vCPUs (Intel Xeon), summing to 2.0 h.", "Together these used 52 vCPU-hours.", "Its runs, timed or not, include those on the perfect crystal, but not any shared ones behind its elements' energies and its competing phases."]}}